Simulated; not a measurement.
{"material": "amorphous Al₀.₈Ca₀.₂O₁.₀₂N₀.₂₅ on monolayer MoS₂", "family": "amorphous insulators on monolayer channels", "design": {"channel": "MoS2", "host": "Al", "guest": "Ca", "share": 0.2, "nitrogen": 0.2}, "what": "one periodic stack of amorphous Al₀.₈Ca₀.₂O₁.₀₂N₀.₂₅ and monolayer MoS₂, with two interfaces", "formula": "Al48Ca12Mo12H8N16O64S24", "method": "A stack is periodic, with one perfect trigonal prismatic sheet of 12 formula units between the two faces of a film of the insulator. The film was melted and quenched alone by the learned potential PET-MAD, with every mass set to 25 u, and four hydrogens on each face, which extra anions balance (two H₂O in an oxide). Restraints kept it within 21 Å, the anions apart, and each hydrogen on an anion near its face. That potential, with D3's dispersion, laid the sheet on the film and set the stack's height. Then r²SCAN+rVV10 relaxed its atoms for up to about eight steps at Γ, and r²SCAN at one other k-point lined up the sheet and the film's middle by the potentials at their atoms. The insulator's edges are medians over 6 cells of the glass alone, which PET-MAD quenched and r²SCAN relaxed. They are from PBE0 with 1/ε∞ of exact exchange, in one snapshot of PET-MAD's zero-point and 300 K vibrations. The sheet is cut from the 2H crystal, as r²SCAN+rVV10 relaxes that. Its edges are the free sheet's in HSE06, each moved as spin–orbit coupling moves r²SCAN's. The code is our DFT code, but for the crystal, the spin–orbit shifts and the glass's ε∞, which are VASP's.", "check_against_measurements": {"summary": "This method failed its check, against 20 barriers for holes by photoemission on MoS₂ and WS₂ of one or more layers. A change of insulator was 1.31 eV off (root mean square), where 0.5 was allowed and predicting no change gives 1.28. The values were 1.0 eV off, and the worst, one each of TiO₂ and ZnO, 2.5 eV. Three changes of channel on silica were 0.95 eV off, against 0.57. Six conduction edges by internal photoemission were from 0.4 eV too low to 1.4 eV too high. These figures are from before hydrogen was tethered to the anions in the melt. The channel's gap, which the barrier for electrons subtracts, is unchecked, as are the density, the permittivity and the bonds.", "properties": {}}, "caveats": ["The barriers rest on the dipoles of the film's faces, which the potential and the assumed amount of hydrogen set, and the standard errors leave that out. The potential feels no long-range field, and nothing keeps a film unpolarised. So a stack's barriers are for the film's middle, between faces whose own can differ by 2 eV. An insulator that is grown on a sheet may meet it quite differently, and its screening of the sheet's gap isn't included.", "A stack has a gap if r²SCAN gives it over 0.3 eV at its one k-point. The others are averaged in, and the mean is unsound if they are the majority.", "By our own rule, a cell is partly crystallised if its cations' strongest Bragg peak is over half a perfect crystal's. Glassy ones have 0.15 to 0.4 of it, and some lie between.", "The hybrid's gaps of these glasses can miss those of real films by about 2 eV either way. Silica's is 9.9 eV against a measured 8.9 (Afanas'ev and Stesmans, 2000).", "The quick quench leaves defects in some films, such as molecules of water, or silicon with under four anions."], "against_photoemission": "This very pair wasn't compared. In the check's Al₂O₃ on monolayer MoS₂, the insulator's conduction edge over the channel's valence edge is 0.31 eV above one group's measured value, and the barrier for holes is 0.61 eV below one group's measured value. In the check's Al₂O₃ on multilayer MoS₂, the barrier for holes is within 0.1 eV of the median of 2 series of measurements (whose values span 0.0 eV). Nitrogen moves the valence edge, and this design may miss by another amount.", "this_stack": {"electron_barrier_ev": 2.703, "hole_barrier_ev": 0.858, "r2scan_gap_at_one_k_point_ev": 0.808}, "mean_of_all_stacks": {"electron_barrier_ev": 2.554, "hole_barrier_ev": 1.006, "percent_with_a_gap": 87.5}, "partly_crystallised": false, "strongest_bragg_peak_of_the_cations": 0.211, "closest_pair_across_without_hydrogen": {"atoms": "S–O", "angstrom": 2.95}, "hydrogens_on_no_anion": 0, "oxygens_with_two_or_more_hydrogens": 0, "quench_ps": 14.7, "structure_from_learned_potential": {"lattice_angstrom": [[11.0, 0.0, 0.0], [-5.5, 9.526, 0.0], [0.0, 0.0, 25.842]], "sites_fractional": [["Mo", 0.1794, 0.6795, 0.0539], ["S", 0.8485, 0.3455, 0.9931], ["S", 0.8446, 0.3442, 0.1132], ["Mo", 0.3466, 0.0111, 0.0529], ["S", 0.0131, 0.677, 0.9927], ["S", 0.0097, 0.6767, 0.1129], ["Mo", 0.1775, 0.1758, 0.0531], ["S", 0.8435, 0.8426, 0.9931], ["S", 0.845, 0.8426, 0.1139], ["Mo", 0.3483, 0.5106, 0.0545], ["S", 0.0096, 0.1751, 0.9936], ["S", 0.0102, 0.1752, 0.1132], ["Mo", 0.5119, 0.8432, 0.0541], ["S", 0.1822, 0.5131, 0.9951], ["S", 0.1795, 0.5109, 0.113], ["Mo", 0.5132, 0.3426, 0.053], ["S", 0.1781, 0.0102, 0.9927], ["S", 0.1773, 0.0092, 0.1126], ["Mo", 0.6786, 0.6762, 0.0537], ["S", 0.3453, 0.3437, 0.9935], ["S", 0.3461, 0.3408, 0.1137], ["Mo", 0.8429, 0.0082, 0.0538], ["S", 0.5121, 0.6764, 0.994], ["S", 0.5136, 0.6777, 0.1145], ["Mo", 0.6788, 0.1767, 0.0528], ["S", 0.346, 0.8434, 0.9932], ["S", 0.3462, 0.8457, 0.1137], ["Mo", 0.8456, 0.5105, 0.0528], ["S", 0.5126, 0.1773, 0.9924], ["S", 0.5137, 0.1777, 0.1128], ["Mo", 0.0103, 0.8427, 0.0527], ["S", 0.679, 0.5103, 0.9931], ["S", 0.6793, 0.5093, 0.1134], ["Mo", 0.0114, 0.3429, 0.0537], ["S", 0.6773, 0.0073, 0.994], ["S", 0.6776, 0.0111, 0.1138], ["Al", 0.0745, 0.6984, 0.711], ["Al", 0.1673, 0.2256, 0.7775], ["O", 0.3834, 0.3603, 0.2905], ["O", 0.4847, 0.6229, 0.3447], ["Al", 0.3308, 0.4528, 0.3339], ["Al", 0.0486, 0.484, 0.7851], ["Al", 0.9146, 0.3149, 0.8843], ["O", 0.6702, 0.0826, 0.4328], ["Al", 0.6943, 0.4792, 0.4452], ["O", 0.1627, 0.1284, 0.6366], ["Al", 0.3567, 0.7259, 0.6647], ["Al", 0.4986, 0.5354, 0.6845], ["O", 0.0581, 0.1108, 0.5395], ["N", 0.5222, 0.893, 0.6464], ["O", 0.8538, 0.8066, 0.5187], ["O", 0.5816, 0.5249, 0.4798], ["O", 0.92, 0.3237, 0.2523], ["O", 0.1382, 0.2942, 0.2274], ["Al", 0.8366, 0.1042, 0.7329], ["N", 0.1746, 0.6324, 0.8255], ["O", 0.3481, 0.2541, 0.7736], ["Ca", 0.8511, 0.6844, 0.5962], ["Al", 0.0101, 0.1065, 0.6039], ["Al", 0.0241, 0.7234, 0.4829], ["O", 0.7093, 0.0937, 0.7761], ["Ca", 0.7716, 0.0189, 0.3669], ["O", 0.1286, 0.0423, 0.7946], ["O", 0.755, 0.4329, 0.2829], ["Al", 0.0313, 0.2798, 0.2844], ["O", 0.5861, 0.1353, 0.2462], ["N", 0.9955, 0.5055, 0.7202], ["O", 0.6595, 0.3759, 0.7053], ["O", 0.3546, 0.8806, 0.2896], ["Al", 0.813, 0.4798, 0.3461], ["Ca", 0.9334, 0.6919, 0.2564], ["Al", 0.1596, 0.7692, 0.598], ["O", 0.23, 0.6596, 0.6133], ["Al", 0.1002, 0.1671, 0.3834], ["O", 0.3614, 0.9563, 0.7913], ["O", 0.7093, 0.1732, 0.3299], ["Al", 0.2998, 0.0699, 0.774], ["Al", 0.2384, 0.2294, 0.5226], ["Al", 0.83, 0.2423, 0.6157], ["Al", 0.3364, 0.1714, 0.653], ["O", 0.8736, 0.5404, 0.4713], ["O", 0.0339, 0.7052, 0.5497], ["N", 0.111, 0.9363, 0.2682], ["O", 0.0017, 0.2668, 0.6102], ["O", 0.0876, 0.3793, 0.8965], ["O", 0.5971, 0.2971, 0.4373], ["O", 0.9691, 0.8077, 0.4348], ["Al", 0.0152, 0.9752, 0.3154], ["Ca", 0.2518, 0.5219, 0.5523], ["O", 0.8097, 0.2119, 0.6866], ["O", 0.2602, 0.7559, 0.7163], ["O", 0.395, 0.5498, 0.8574], ["Al", 0.7457, 0.2703, 0.2698], ["O", 0.5793, 0.9015, 0.3212], ["Al", 0.5051, 0.0171, 0.5923], ["O", 0.6892, 0.7874, 0.4277], ["O", 0.1583, 0.4548, 0.3152], ["O", 0.8956, 0.36, 0.819], ["O", 0.6367, 0.6817, 0.6551], ["O", 0.1247, 0.7103, 0.2214], ["O", 0.5029, 0.0185, 0.5195], ["Al", 0.7588, 0.8699, 0.5526], ["Al", 0.3851, 0.5463, 0.7808], ["N", 0.2204, 0.8204, 0.465], ["Al", 0.1123, 0.5614, 0.3588], ["Al", 0.9675, 0.167, 0.4938], ["O", 0.5881, 0.2649, 0.7964], ["Al", 0.8237, 0.3854, 0.6962], ["O", 0.6984, 0.1256, 0.5758], ["O", 0.7712, 0.9271, 0.717], ["O", 0.1524, 0.0429, 0.3709], ["O", 0.8561, 0.8409, 0.833], ["N", 0.7242, 0.564, 0.3814], ["Al", 0.212, 0.5027, 0.8555], ["O", 0.3706, 0.6451, 0.2578], ["O", 0.7999, 0.3858, 0.6272], ["Al", 0.6877, 0.0991, 0.5009], ["N", 0.1906, 0.4077, 0.7862], ["Al", 0.9085, 0.7231, 0.3749], ["Al", 0.5528, 0.6745, 0.4725], ["Al", 0.6432, 0.1957, 0.3936], ["Al", 0.3242, 0.974, 0.5089], ["N", 0.5333, 0.5325, 0.7554], ["N", 0.2595, 0.3419, 0.3921], ["O", 0.3028, 0.9318, 0.579], ["O", 0.0216, 0.1674, 0.7329], ["Al", 0.8696, 0.8855, 0.4575], ["Al", 0.6127, 0.355, 0.6344], ["Al", 0.2337, 0.8829, 0.2426], ["O", 0.3016, 0.125, 0.4958], ["N", 0.1049, 0.5089, 0.4281], ["Ca", 0.0183, 0.9485, 0.696], ["O", 0.4662, 0.0926, 0.3621], ["N", 0.8444, 0.8193, 0.3347], ["O", 0.6474, 0.4793, 0.5852], ["Al", 0.539, 0.3677, 0.7596], ["O", 0.8781, 0.268, 0.4922], ["Al", 0.2689, 0.6951, 0.4408], ["Al", 0.3103, 0.7756, 0.7861], ["O", 0.9668, 0.0734, 0.4353], ["Al", 0.4177, 0.7541, 0.3155], ["O", 0.3607, 0.3886, 0.5546], ["Ca", 0.668, 0.777, 0.7816], ["O", 0.7854, 0.0024, 0.5077], ["O", 0.493, 0.1669, 0.6258], ["N", 0.7353, 0.1885, 0.8862], ["O", 0.4445, 0.7311, 0.7786], ["Ca", 0.5203, 0.0438, 0.7174], ["Al", 0.6669, 0.6931, 0.3626], ["O", 0.1524, 0.3198, 0.4909], ["O", 0.0848, 0.8144, 0.867], ["O", 0.0506, 0.7645, 0.6512], ["O", 0.5866, 0.7043, 0.543], ["O", 0.3478, 0.0329, 0.2052], ["N", 0.9975, 0.1357, 0.3242], ["Al", 0.9218, 0.4139, 0.4496], ["Al", 0.0213, 0.8589, 0.8147], ["N", 0.9991, 0.6369, 0.3441], ["O", 0.3081, 0.0609, 0.7059], ["Al", 0.2317, 0.4441, 0.4403], ["N", 0.8437, 0.9394, 0.6151], ["Al", 0.681, 0.8615, 0.6561], ["Al", 0.5401, 0.5117, 0.5473], ["O", 0.2916, 0.7083, 0.3686], ["Ca", 0.1469, 0.5298, 0.2234], ["O", 0.8255, 0.3644, 0.3911], ["O", 0.3521, 0.5634, 0.6803], ["Ca", 0.3785, 0.209, 0.4093], ["Ca", 0.2591, 0.1655, 0.2347], ["O", 0.4475, 0.3598, 0.6606], ["Ca", 0.2377, 0.8972, 0.3619], ["Al", 0.5324, 0.0351, 0.3053], ["O", 0.0157, 0.785, 0.7535], ["Al", 0.7058, 0.2161, 0.8192], ["Ca", 0.1222, 0.3889, 0.6854], ["N", 0.3679, 0.6163, 0.4684], ["H", 0.4505, 0.0743, 0.215], ["H", 0.4532, 0.6741, 0.237], ["H", 0.4841, 0.4017, 0.2886], ["H", 0.0758, 0.2534, 0.1981], ["H", 0.6713, 0.121, 0.9132], ["H", 0.1158, 0.7462, 0.8605], ["H", 0.8494, 0.8335, 0.8702], ["H", 0.4184, 0.4858, 0.874]]}, "structure_after_r2scan": {"lattice_angstrom": [[11.0, 0.0, 0.0], [-5.5, 9.526, 0.0], [0.0, 0.0, 25.842]], "sites_fractional": [["Mo", 0.1822, 0.6867, 0.0509], ["S", 0.8512, 0.3525, 0.9899], ["S", 0.8487, 0.3523, 0.1106], ["Mo", 0.3489, 0.0187, 0.0505], ["S", 0.0168, 0.6855, 0.9893], ["S", 0.0138, 0.6857, 0.1104], ["Mo", 0.182, 0.1844, 0.0502], ["S", 0.8481, 0.8514, 0.9894], ["S", 0.8493, 0.8513, 0.1108], ["Mo", 0.3504, 0.5188, 0.0513], ["S", 0.0149, 0.1842, 0.9902], ["S", 0.0146, 0.1837, 0.1105], ["Mo", 0.5147, 0.8514, 0.0509], ["S", 0.1848, 0.5206, 0.9913], ["S", 0.1825, 0.5192, 0.111], ["Mo", 0.5162, 0.3513, 0.0502], ["S", 0.1826, 0.0185, 0.9894], ["S", 0.1809, 0.0175, 0.1105], ["Mo", 0.6823, 0.685, 0.0504], ["S", 0.3492, 0.3524, 0.9901], ["S", 0.3496, 0.3499, 0.1112], ["Mo", 0.8481, 0.0174, 0.0505], ["S", 0.5151, 0.685, 0.9904], ["S", 0.5169, 0.6858, 0.1115], ["Mo", 0.6823, 0.185, 0.05], ["S", 0.3486, 0.8517, 0.99], ["S", 0.3486, 0.8529, 0.1114], ["Mo", 0.8498, 0.5193, 0.0498], ["S", 0.515, 0.1845, 0.9898], ["S", 0.5167, 0.1851, 0.1106], ["Mo", 0.0152, 0.8516, 0.0496], ["S", 0.6822, 0.5186, 0.9896], ["S", 0.6832, 0.5183, 0.1107], ["Mo", 0.0162, 0.3518, 0.0505], ["S", 0.681, 0.0165, 0.9902], ["S", 0.682, 0.0189, 0.1111], ["Al", 0.0857, 0.7023, 0.7114], ["Al", 0.1592, 0.2157, 0.7816], ["O", 0.385, 0.3634, 0.291], ["O", 0.4873, 0.6245, 0.344], ["Al", 0.3331, 0.4534, 0.336], ["Al", 0.0405, 0.4774, 0.7838], ["Al", 0.88, 0.3144, 0.8778], ["O", 0.6745, 0.0828, 0.4329], ["Al", 0.6977, 0.4789, 0.4463], ["O", 0.167, 0.1285, 0.6386], ["Al", 0.3555, 0.7206, 0.6616], ["Al", 0.4956, 0.538, 0.6862], ["O", 0.0619, 0.1067, 0.5399], ["N", 0.5227, 0.8865, 0.6443], ["O", 0.8551, 0.8045, 0.5179], ["O", 0.5842, 0.5223, 0.4816], ["O", 0.9227, 0.3244, 0.2518], ["O", 0.1408, 0.2957, 0.2269], ["Al", 0.831, 0.097, 0.7335], ["N", 0.1591, 0.6204, 0.8273], ["O", 0.3365, 0.2591, 0.7719], ["Ca", 0.8518, 0.6888, 0.5999], ["Al", 0.013, 0.1002, 0.6043], ["Al", 0.0242, 0.7268, 0.4842], ["O", 0.6951, 0.0785, 0.7743], ["Ca", 0.774, 0.0192, 0.3669], ["O", 0.1408, 0.0427, 0.8014], ["O", 0.7591, 0.4354, 0.2833], ["Al", 0.0341, 0.2817, 0.2848], ["O", 0.5882, 0.138, 0.2459], ["N", 0.0093, 0.5096, 0.7176], ["O", 0.6789, 0.3915, 0.7066], ["O", 0.3551, 0.8837, 0.2898], ["Al", 0.8158, 0.4796, 0.3469], ["Ca", 0.936, 0.6914, 0.2586], ["Al", 0.1609, 0.7749, 0.598], ["O", 0.2279, 0.663, 0.6117], ["Al", 0.1037, 0.1677, 0.3838], ["O", 0.3513, 0.943, 0.7964], ["O", 0.7127, 0.1758, 0.3299], ["Al", 0.3231, 0.0847, 0.779], ["Al", 0.2422, 0.2284, 0.5242], ["Al", 0.8345, 0.2383, 0.6161], ["Al", 0.3387, 0.1655, 0.6558], ["O", 0.8765, 0.5412, 0.4724], ["O", 0.0324, 0.714, 0.5513], ["N", 0.1105, 0.9358, 0.2675], ["O", 0.0049, 0.2607, 0.6099], ["O", 0.0473, 0.3667, 0.8954], ["O", 0.6008, 0.2967, 0.4386], ["O", 0.9725, 0.8098, 0.4345], ["Al", 0.0162, 0.9746, 0.3157], ["Ca", 0.2577, 0.5207, 0.5562], ["O", 0.8237, 0.2163, 0.6878], ["O", 0.273, 0.7589, 0.7172], ["O", 0.3693, 0.5267, 0.8653], ["Al", 0.7484, 0.2724, 0.27], ["O", 0.5809, 0.9046, 0.3212], ["Al", 0.5089, 0.0158, 0.5926], ["O", 0.6898, 0.7851, 0.4283], ["O", 0.1621, 0.4557, 0.3156], ["O", 0.8698, 0.3518, 0.8108], ["O", 0.6375, 0.6792, 0.6571], ["O", 0.1265, 0.7118, 0.2197], ["O", 0.506, 0.0176, 0.5196], ["Al", 0.7613, 0.868, 0.5521], ["Al", 0.3793, 0.5318, 0.7895], ["N", 0.2214, 0.8197, 0.4663], ["Al", 0.1149, 0.5616, 0.3602], ["Al", 0.9718, 0.1668, 0.4949], ["O", 0.5362, 0.2179, 0.7815], ["Al", 0.8357, 0.3895, 0.6956], ["O", 0.7007, 0.1231, 0.5767], ["O", 0.7669, 0.9217, 0.7167], ["O", 0.1561, 0.044, 0.3702], ["O", 0.8603, 0.8431, 0.83], ["N", 0.7267, 0.5633, 0.3822], ["Al", 0.1874, 0.4855, 0.8577], ["O", 0.375, 0.6544, 0.2565], ["O", 0.805, 0.3818, 0.6269], ["Al", 0.6912, 0.0983, 0.5012], ["N", 0.1787, 0.3976, 0.7901], ["Al", 0.9104, 0.7231, 0.3754], ["Al", 0.5549, 0.6721, 0.474], ["Al", 0.6475, 0.1971, 0.3944], ["Al", 0.3275, 0.9743, 0.5096], ["N", 0.5263, 0.5301, 0.757], ["N", 0.263, 0.3418, 0.3936], ["O", 0.3072, 0.9371, 0.5802], ["O", 0.0148, 0.1536, 0.7373], ["Al", 0.8712, 0.8861, 0.4574], ["Al", 0.6228, 0.3539, 0.637], ["Al", 0.2348, 0.8838, 0.2422], ["O", 0.3067, 0.1261, 0.4965], ["N", 0.1084, 0.5084, 0.4291], ["Ca", 0.0311, 0.9505, 0.7001], ["O", 0.4699, 0.0948, 0.3628], ["N", 0.8458, 0.8193, 0.3352], ["O", 0.6476, 0.4787, 0.5899], ["Al", 0.52, 0.3587, 0.7473], ["O", 0.8812, 0.2673, 0.4931], ["Al", 0.2707, 0.6941, 0.4427], ["Al", 0.3031, 0.7644, 0.7907], ["O", 0.9703, 0.0743, 0.4355], ["Al", 0.4203, 0.7559, 0.3162], ["O", 0.365, 0.3844, 0.5577], ["Ca", 0.6638, 0.7729, 0.7811], ["O", 0.7889, 0.0016, 0.5077], ["O", 0.4971, 0.1667, 0.6286], ["N", 0.6978, 0.1994, 0.8803], ["O", 0.4353, 0.7161, 0.7866], ["Ca", 0.4931, 0.0088, 0.7182], ["Al", 0.6686, 0.6919, 0.3635], ["O", 0.1569, 0.3196, 0.4932], ["O", 0.0664, 0.7987, 0.8724], ["O", 0.058, 0.7711, 0.653], ["O", 0.5901, 0.7013, 0.5446], ["O", 0.3469, 0.035, 0.204], ["N", 0.0023, 0.1371, 0.3239], ["Al", 0.9253, 0.4145, 0.4511], ["Al", 0.0293, 0.8588, 0.8167], ["N", 0.0016, 0.6369, 0.3444], ["O", 0.3057, 0.0561, 0.7095], ["Al", 0.2344, 0.4435, 0.4424], ["N", 0.8455, 0.9346, 0.615], ["Al", 0.6822, 0.8581, 0.6556], ["Al", 0.5438, 0.5095, 0.5492], ["O", 0.2941, 0.7091, 0.3694], ["Ca", 0.1522, 0.5327, 0.2249], ["O", 0.8293, 0.3653, 0.3921], ["O", 0.3469, 0.5545, 0.6719], ["Ca", 0.3821, 0.2094, 0.4112], ["Ca", 0.2594, 0.166, 0.2391], ["O", 0.4533, 0.3521, 0.6725], ["Ca", 0.241, 0.8973, 0.3641], ["Al", 0.5342, 0.0375, 0.3054], ["O", 0.0261, 0.7845, 0.7558], ["Al", 0.6758, 0.2018, 0.8105], ["Ca", 0.1223, 0.375, 0.687], ["N", 0.3705, 0.6155, 0.47], ["H", 0.4493, 0.0768, 0.2139], ["H", 0.459, 0.6701, 0.2392], ["H", 0.4856, 0.4026, 0.2896], ["H", 0.0745, 0.2527, 0.1987], ["H", 0.629, 0.1358, 0.907], ["H", 0.1002, 0.7331, 0.865], ["H", 0.8484, 0.8299, 0.8669], ["H", 0.3911, 0.4661, 0.8852]]}, "definitions": "The barrier for holes is the channel's valence edge less the insulator's, and that for electrons is the insulator's conduction edge less the channel's. By our own rule, the glass's valence edge passes over one filled level for every 20 anions, which in oxides usually puts it 0.2 to 0.7 eV under the highest, and with nitrogen can put it further. Its conduction edge passes over up to as many empty levels that are spread over fewer than ten atoms.", "run_times": ["r²SCAN and HSE06 on the channel in our DFT code, 2 runs (3 to 12 atoms): 8 to 30 s each on 16 vCPUs (AMD EPYC, Intel Xeon).", "melt, quench and vibrations of the glass with PET-MAD, 6 runs (125 atoms): 1,982 to 4,266 s each on 4 vCPUs (AMD EPYC).", "r²SCAN relaxation of the glass in our DFT code, 6 runs (125 atoms): 83 to 219 s each on 16 vCPUs (AMD EPYC, Intel Xeon).", "levels of the glass in our DFT code, once with HSE06 and twice with dielectric-dependent PBE0, 6 runs (125 atoms): 193 to 330 s each on 16 vCPUs (AMD EPYC, Intel Xeon).", "melt and quench of the film with PET-MAD, 16 runs (148 atoms): 2,238 to 3,817 s each on 4 vCPUs (AMD EPYC).", "relaxation of the sheet on the film with PET-MAD and D3, 16 runs (184 atoms): 375 to 925 s each on 4 vCPUs (AMD EPYC).", "r²SCAN+rVV10 relaxation of the stack in our DFT code, 16 runs (184 atoms): 57 to 142 s each on 16 vCPUs (AMD EPYC, Intel Xeon)."]}